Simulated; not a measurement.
{"formula": "TiTa3Co2", "space_group": "Fmm2", "property": "relaxed structure and formation energy", "method": {"name": "r²SCAN", "program": "our DFT code", "known_error": "On alloys and other crystals with few anions or none in our tests, it missed measured formation enthalpies by 0.05 eV per atom and volumes by 1.5% on average. Its competing phases and elements may have used any of our builds. Put on one zero, their energies agreed within 0.13 meV per atom in nine of ten, but about one magnetic run in fifty ended in another state."}, "notes": ["A learned potential took the relaxation's first steps, and DFT finished it. No distortion of lower symmetry was looked for, except any that an order of spins or orbitals brings, so the crystal may be unstable against one.", "The values with spin–orbit coupling rest on a further run, with no atom moved. All the others leave it out. In our tests on six compounds, our DFT code and VASP differed by 0.01 eV per atom on average in the coupling's effect on the formation energy.", "The hull is built from a list of measured and predicted phases of these elements, in the same method. Most of those were relaxed by a learned potential and then loosely by DFT, which in a few left the potential's cell as it was.", "In our tests the cohesive energies of 22 transition metals missed by 0.4 eV per atom on average, and a compound carries its elements' errors in proportion.", "The states at the Fermi level are averaged over about 0.1 eV.", "A label such as Ta1 counts that element's sites, in the structure's order.", "The formation energy is relative to ω-Ti (lower in r²SCAN than its usual form), bcc Ta and ferromagnetic fcc Co (lower in r²SCAN than its usual form).", "Our list of phases has no other structure of this formula, so none was compared.", "r²SCAN puts the magnetic metals Cr, Fe and Co too low in energy beside many of their compounds, so one that has been made can seem unstable, most of all where that element is among its competing phases. In our tests, the formation energies of CoSb, Co₂P, Zr₂Co, HfCo₂, FeGe, FeSi and Cr₃Si lay about 0.1 to 0.2 eV per atom above measured ones, but those of Pt's alloys with Cr or Fe (CrPt₃, FePt, FePt₃ and Fe₃Pt) lay about as far below."], "structure": {"cell": {"a": 4.991, "b": 8.497, "c": 8.535}, "sites": [["Ti", "4a", 0, 0, 0], ["Ta", "4a", 0, 0, 0.3251], ["Ta", "8c", 0, 0.1618, 0.6637], ["Co", "8b", 0.25, 0.25, 0.4149]], "relaxed_in": "r²SCAN", "before_relaxation": {"source": "a calculated one, made by putting other elements into a structure from the Materials Project or the Crystallography Open Database and relaxing it with the learned potential PET-OMat", "space_group": "Fmm2", "cell": {"a": 4.98, "b": 8.588, "c": 8.589}, "sites": [["Ti", "4a", 0, 0, 0], ["Ta", "4a", 0, 0, 0.3237], ["Ta", "8c", 0, 0.1614, 0.6631], ["Co", "8b", 0.25, 0.25, 0.4136]]}}, "values": {"formation_energy_eV_per_atom": -0.168, "energy_above_hull_meV_per_atom": 59, "cohesive_energy_eV_per_atom": 6.5, "band_gap_eV": 0.0, "states_at_fermi_level_per_eV_per_atom": 0.82, "unenhanced_sommerfeld_coefficient_mJ_per_K2_per_mol_of_atoms": 1.94, "density_g_per_cm3": 13.0, "volume_Å3_per_atom": 15.08, "magnetic_order": "none", "formation_energy_with_spin_orbit_eV_per_atom": -0.179, "band_gap_with_spin_orbit_eV": 0.0, "states_at_fermi_level_with_spin_orbit_per_eV_per_atom": 0.84, "dimensions_of_bonding": 3, "is_polar": true, "nearest_neighbours_Å": {"Co–Co": 2.5, "Ta–Co": 2.57, "Ti–Co": 2.57}, "neighbours": {"Ti": "4 Co at 2.57 Å and 11 Ta at 2.77 to 3.20 Å", "Ta1": "4 Co at 2.58 Å, 3 Ti (1 at 2.77 and 2 at 2.91 Å) and 8 Ta (4 at 3.16, 2 at 3.19 and 2 at 3.20 Å)", "Ta2": "4 Co (2 at 2.57 and 2 at 2.59 Å), 7 Ta at 2.75 to 3.20 Å and 4 Ti (2 at 3.17, 1 at 3.18 and 1 at 3.20 Å)", "Co": "2 Co at 2.50 Å, 2 Ti at 2.57 Å and 6 Ta (2 at 2.57, 2 at 2.58 and 2 at 2.59 Å)"}, "lowest_mixture_of_other_formulas": [{"formula": "Ta2Co", "space_group": "I4/mcm", "share_of_atoms": 0.5, "formation_energy_eV_per_atom": -0.18, "structure_is_from": "the Materials Project"}, {"formula": "TiCo", "space_group": "Pm-3m", "share_of_atoms": 0.333, "formation_energy_eV_per_atom": -0.408, "structure_is_from": "the Materials Project"}, {"formula": "Ta", "space_group": "P-42_1m", "share_of_atoms": 0.167, "formation_energy_eV_per_atom": -0.01, "lies_below_the_elements_reference": true, "structure_is_from": "the Materials Project"}], "energy_above_that_mixture_meV_per_atom": 59}, "notes_on_the_results": {"notes": ["No lower state came from starting with parallel or opposed spins."]}, "run_times": {"relaxation_and_ground_state": ["The learned potential PET-OMat, first guess at the structure, which DFT may not use (6 atoms): 10 s on 4 vCPUs (Intel Xeon).", "Our DFT code, r²SCAN single point, 2 runs (6 atoms): 10 s (96 k-points, spin-polarised) and 23 s (10×10×10 k-mesh) on 4 vCPUs.", "Our DFT code, r²SCAN relaxation (6 atoms, 432 k-points, 6 steps): 28 s on 4 vCPUs (Intel Xeon Platinum 8488C).", "Our DFT code, r²SCAN single point, 13 runs (light settings): from 10 s (6 atoms, 360 k-points) to 50 s (12 atoms, 180 k-points, spin-polarised) on 4 vCPUs (AMD EPYC), summing to 7.0 min.", "Our DFT code, r²SCAN single point (12 atoms, 180 k-points, spin-polarised, light settings): 24 s on 16 vCPUs (AMD EPYC).", "Our DFT code, r²SCAN single point with band energies (6 atoms, 8×8×8 k-mesh, bands at 367 k-points): 13 s on 16 vCPUs (AMD EPYC).", "Our DFT code, r²SCAN single point with density of states (6 atoms, 6×6×6 k-mesh, 12×12×12 k-mesh for the density of states): 20 s on 4 vCPUs (Intel Xeon 6975P-C).", "Our DFT code, r²SCAN+SOC single point with density of states (6 atoms, 6×6×6 k-mesh, 12×12×12 k-mesh for the density of states): 47 s on 4 vCPUs (Intel Xeon 6975P-C).", "Together these used 47 vCPU-minutes."]}}